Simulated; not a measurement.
{"formula": "Sr2AgSb", "space_group": "Fm-3m", "property": "spin–orbit splittings at the band edges", "method": {"name": "r²SCAN with spin–orbit coupling", "program": "dft", "known_error": "In our tests on 11 semiconductors with no atom heavier than tellurium, r²SCAN's split-off energies were typically 5% under the measured ones (in Carrier and Wei, arXiv:cond-mat/0403409), while its gaps are usually too narrow, and its spin splittings have had only one test against measurement (Sakano et al., arXiv:1205.3005)."}, "notes": ["The bands, and so the gap, were made self-consistent with spin–orbit coupling, with no atom moved.", "The crystal has an inversion, which with time reversal keeps every level twofold, so no band's spins are split.", "Coordinates of k are in the reciprocal axes of the conventional cell."], "caution": "The crystal's structure or ground state is in some doubt; see the notes after the results.", "values": {"r²SCAN_gap_without_the_coupling_eV": 0.27, "r²SCAN_gap_with_the_coupling_eV": 0.26, "valence_top_at": "L", "conduction_bottom_at": "near k = (0.39, 0, 0)", "valence_spin_splitting_meV": 0, "valence_spin_splitting_coefficient_α_eV_Å": 0, "conduction_spin_splitting_meV": 0, "conduction_spin_splitting_coefficient_α_eV_Å": 0}, "structure": {"cell": {"a": 7.884}, "sites": [["Sr", "8c", 0.25, 0.25, 0.25], ["Ag", "4a", 0, 0, 0], ["Sb", "4b", 0.5, 0.5, 0.5]], "relaxed_in": "r²SCAN+rVV10", "starting_structure": "a calculated one from the Alexandria database"}, "ground_state": {"method": "r²SCAN+rVV10", "program": "dft", "energy_above_hull_meV_per_atom": 85, "magnetic_order": "none"}, "notes_on_the_results": {"notes": ["Without the coupling, neither edge is a threefold level that lies clear of the other bands, so no split-off energy is given.", "The remaining notes are on the crystal's structure and ground state.", "In r²SCAN+rVV10, a gap as narrow as this crystal's is often half the real one, or less."]}, "run_times": {"this_property": ["r²SCAN single point, 2 runs (4 atoms): 3 s (4×4×4 k-mesh) and 4 s (7×7×7 k-mesh) on 4 vCPUs (AMD EPYC).", "r²SCAN single point with band energies, 5 runs (4 atoms, 6×6×6 k-mesh): from 4 s (bands at 47 k-points) to 5 s (bands at 38 k-points) on 4 vCPUs (AMD EPYC), summing to 22 s.", "r²SCAN+SOC single point with band energies (4 atoms, 5×5×5 k-mesh, with a search for the band edges over many further k-points): 4 s on 16 vCPUs (AMD EPYC).", "Together these used 3.0 vCPU-minutes."]}}